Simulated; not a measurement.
{"formula": "Na3Ce2TiSe6", "space_group": "C2/m", "property": "relaxed structure and formation energy", "method": {"name": "r²SCAN+rVV10", "program": "dft", "known_error": "On compounds with a large volume per atom in our tests, it missed measured formation enthalpies by 0.06 eV per atom and volumes by 1.7% on average. Its competing phases and elements may have used any of our builds. Put on one zero, their energies agreed within 0.13 meV per atom in nine of ten, but about one magnetic run in fifty ended in another state."}, "notes": ["A learned potential took the relaxation's first steps, and DFT finished it. No distortion of lower symmetry was looked for, except any that an order of spins or orbitals brings, so the crystal may be unstable against one.", "The hull is built from a list of measured and predicted phases of these elements, in the same method. Most of those were relaxed by a learned potential and then loosely by DFT, which in a few left the potential's cell as it was.", "In our tests the cohesive energies of 22 transition metals missed by 0.4 eV per atom on average, and a compound carries its elements' errors in proportion.", "A label such as Na1 counts that element's sites, in the structure's order.", "The formation energy is relative to bcc Na, fcc Ce, ω-Ti (lower in r²SCAN+rVV10 than its usual form) and trigonal Se.", "Our list of phases has no other structure of this formula, so none was compared.", "r²SCAN leaves the 4f electron of trivalent Ce at the Fermi level, which can make an insulator a metal. A partly filled 4f shell has several states in r²SCAN, and a calculation can end in one that is up to 0.1 eV per atom above the lowest.", "Beside the open 4f shell of trivalent Ce, Eu or Yb, the gap in r²SCAN+rVV10 usually opens at the 4f levels, and was 4 to 8 times too narrow in our tests on five oxides.", "r²SCAN+rVV10 can choose the wrong magnetic order, or give one to a crystal that really has none.", "The moment on Ce is the spin alone, without the orbital moment, which opposes the spin and is usually larger."], "caution": "Some of these results are doubtful; see the notes after them.", "structure": {"cell": {"a": 7.186, "b": 12.374, "c": 7.251, "beta": 108.99}, "sites": [["Na", "2a", 0, 0, 0], ["Na", "4g", 0, 0.3304, 0], ["Ce", "4h", 0, 0.1687, 0.5], ["Ti", "2d", 0, 0.5, 0.5], ["Se", "4i", 0.2736, 0, 0.7247], ["Se", "8j", 0.2341, 0.346, 0.7345]], "relaxed_in": "r²SCAN+rVV10", "before_relaxation": {"source": "a calculated one from the Alexandria database", "space_group": "C2/m", "cell": {"a": 7.102, "b": 12.308, "c": 7.419, "beta": 108.75}, "sites": [["Na", "2a", 0, 0, 0], ["Na", "4g", 0, 0.3306, 0], ["Ce", "4h", 0, 0.1665, 0.5], ["Ti", "2d", 0, 0.5, 0.5], ["Se", "4i", 0.2663, 0, 0.7264], ["Se", "8j", 0.2317, 0.3446, 0.7285]]}}, "values": {"formation_energy_eV_per_atom": -1.726, "energy_above_hull_meV_per_atom": 40, "cohesive_energy_eV_per_atom": 4.49, "band_gap_eV": 0.16, "gap_is_direct": false, "least_direct_gap_eV": 0.2, "density_g_per_cm3": 4.74, "volume_Å3_per_atom": 25.4, "magnetic_order": "ferromagnetic", "kind_of_order_is_decided_in_this_method": false, "net_moment_μB_per_formula_unit": 3.0, "dimensions_of_bonding": 3, "is_polar": false, "nearest_neighbours_Å": {"Ti–Se": 2.65, "Na–Se": 2.93, "Ce–Se": 2.94}, "neighbours": {"Na1": "6 Se (4 at 2.93 and 2 at 3.23 Å) [NaSe₆ octahedron, uneven bonds, angles 81 to 99°]", "Na2": "6 Se (2 at 2.95, 2 at 2.99 and 2 at 3.12 Å) [NaSe₆ octahedron, angles 80 to 95°]", "Ce": "6 Se (2 at 2.94, 2 at 2.95 and 2 at 2.97 Å) [CeSe₆ octahedron, angles 81 to 94°]", "Ti": "6 Se (2 at 2.65 and 4 at 2.74 Å) [TiSe₆ octahedron]", "Se1": "1 Ti at 2.65 Å, 2 Ce at 2.97 Å and 3 Na (2 at 2.99 and 1 at 3.23 Å)", "Se2": "1 Ti at 2.74 Å, 3 Na (1 at 2.93, 1 at 2.95 and 1 at 3.12 Å) and 2 Ce at 2.94 and 2.95 Å"}, "lowest_mixture_of_other_formulas": [{"formula": "NaCeSe2", "space_group": "R-3m", "share_of_atoms": 0.667, "formation_energy_eV_per_atom": -1.948, "structure_is_from": "the Materials Project"}, {"formula": "NaTiSe2", "space_group": "R-3m", "share_of_atoms": 0.333, "formation_energy_eV_per_atom": -1.401, "structure_is_by_analogy": true}], "energy_above_that_mixture_meV_per_atom": 40}, "notes_on_the_results": {"notes": ["Through its 6 Se, each Na shares edges with 6 Na, 4 Ce and 2 Ti, and corners with 4 Ce and 2 Ti. Through its 6 Se, Ce shares edges with 6 Na, 3 Ce and 3 Ti, and corners with 6 Na. Through its 6 Se, Ti shares edges with 6 Na and 6 Ce, and corners with 6 Na.", "The magnetic order is undecided, since the lowest states are too close to rank with confidence.", "The gap depends on the order: in r²SCAN+rVV10 and on the same k-points, another state, with opposed spins and no net moment, has a gap that is 0.08 eV wider.", "The band gap is indirect, from Γ to the zone-boundary point k = (0.5, 0.5, −0.5). Both edges of the gap belong to the majority spin. The least direct gap within one spin lies at the zone-boundary point k = (0.5, 0.5, −0.5). Here k is in the reciprocal axes of the conventional cell."]}, "run_times": {"relaxation_and_ground_state": ["The learned potential PET-MAD, first guess at the structure, which DFT may not use (12 atoms): 11 s on 4 vCPUs (Intel Xeon).", "r²SCAN+rVV10 single point (12 atoms, 32 k-points, spin-polarised): 2.5 min on 4 vCPUs (Intel Xeon).", "r²SCAN+rVV10 single point, 14 runs (spin-polarised): from 22 s (12 atoms, 4×4×4 k-mesh, light settings) to 19 min (12 atoms, 192 k-points) on 16 vCPUs, summing to 41 min.", "r²SCAN+rVV10 relaxation, 2 runs (spin-polarised): 3.4 min (24 atoms, 30 k-points, 4 steps) and 5.0 min (12 atoms, 4×4×4 k-mesh, 7 steps) on 16 vCPUs (Intel Xeon).", "r²SCAN+rVV10 single point (12 atoms, 4×4×4 k-mesh, light settings): 19 s on 4 vCPUs (Intel Xeon).", "r²SCAN+rVV10 single point, 5 runs (spin-polarised, light settings): from 21 s (24 atoms, 32 k-points) to 72 s (48 atoms, 16 k-points) on 16 vCPUs, summing to 3.6 min.", "r²SCAN+rVV10 single point with band energies, 2 runs (12 atoms, 192 k-points, spin-polarised): 2.8 min (bands at 13 k-points) and 3.6 min (bands at 150 k-points) on 16 vCPUs (Intel Xeon).", "Together these used 16 vCPU-hours."]}}